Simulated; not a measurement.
{"subject": "a clean grain boundary", "material": "Au (fcc)", "boundary": "Σ3 (55-7)/(-1-13)[1-10] asymmetric tilt boundary", "method": "Plane-wave PAW DFT in our DFT code, at 0 K, without vibrations or spin–orbit coupling. The cell is a periodic bicrystal of 62 atoms, with two equivalent boundaries about 13 Å apart. r²SCAN relaxed its atoms (to 0.01 eV/Å, from a shaken start in place of the program's test for saddles) and its third vector, with the other two held at r²SCAN's bulk lattice. The boundary's energy is the bicrystal's excess over the perfect crystal, on the same k-points in the plane. The work of separation is the energy to part one boundary into two faces in the same repeat, so it has no plastic work and no larger reconstruction. The faces are as the cut leaves them, and may keep part of the boundary. r²SCAN relaxed the faces on a coarser mesh, and their energy is on the bicrystal's. The values in PBEsol and RPBE are single points on r²SCAN's structures, scaled evenly to each method's own bulk volume. The bicrystal's mesh has 88 k-points, a Gaussian smearing of 0.15 eV is extrapolated to none, and the smooth cutoff's middle is 450 eV in r²SCAN, 450 eV in PBEsol and 450 eV in RPBE. The search for lower electronic states was on for these energies.", "search": "Potentials only proposed the structures. 2,878 trials, many with annealing, varied the grains' slide and the boundary's number of atoms, in repeats of up to 2 coincidence cells. Most ran on the learned potential NEP89, and the learned potential PET-MAD ranked the best. The first two searches, which were independent, ended on the same energy. r²SCAN relaxed 4 candidates, and this is the lowest that ended soundly, or the simplest within 0.003 J/m² plus 0.7% of it. The cut is the weakest that the potential found among 46 flat and wavy ones, with the two weakest compared in r²SCAN.", "lab_check": "This sort missed its lab check, of clean boundaries in metals. The median of three of our higher-energy boundaries stood for a polycrystal. The energies were measured hot, and ours are at 0 K. Works of separation are unchecked.", "our_tests": "These are of samples from all our crystals. Of 62 boundaries searched again, about three times as long and from other seeds, 4 fell by 3 to 5% in energy and no other by over 1%. In 30, grains 1.7 times as thick changed the energy by 1.3% on average (at most 6.5%), and the excess volume by 0.03 Å (10% of its mean). Relaxing 13 again, with no symmetry and the program's own tolerances and test for saddles, left 12 within 0.5%, while one grain of the other transformed. On six, VASP's r²SCAN was within 3% of our DFT code's in the work of separation, and in the energy within 4%, or 0.003 J/m² for a twin of 0.02.", "doubts": ["Some of these results are doubtful; see the notes after them."], "geometry": {"disorientation_deg": 60.0, "lower_grain's_directions": {"x": "[1-10]", "y": "[-7 -7 -10]"}, "r²SCAN_lattice_constants_A": [4.124, 4.124, 4.124], "in_series": ["the misorientation of the (111) twin, on other planes through [1-10], at 80.0° (the plane's inclination to (111))"]}, "boundary_energy_J_m2": {"r²SCAN": 0.27, "PBEsol": 0.379, "RPBE": 0.223}, "work_of_separation_J_m2": {"r²SCAN": 1.63, "PBEsol": 1.85, "RPBE": 0.91}, "agreement": "The methods agree on the sign of the boundary's energy, and span 58% of r²SCAN's value. The methods agree on the sign of the work of separation, and span 58% of r²SCAN's value.", "r²SCAN_plain_faces": {"about": "r²SCAN relaxed the perfect crystal's slab, 14 Å thick or more and in its smallest repeat, at the flat cut on this plane that the potential found weakest. Where the grains' planes differ, it's the mean of their two slabs. The work to those faces is the work of that cleaving less the boundary's energy. ", "work_of_cleaving_the_perfect_crystal_J_m2": 1.98, "work_of_separation_to_those_faces_J_m2": 1.71}, "r²SCAN_form": {"about": "A bond joins atoms within 3.52 Å. An atom is disturbed if its nearest shells, of twelve or more atoms, lie, as a root mean square, over a tenth of the shortest bond from their places in either grain. A hole's radius is the distance from its middle to the nearest nucleus. Counts are for one boundary.", "excess_volume_A3_per_A2": 0.26, "repeat_in_coincidence_cells": 1, "repeat's_area_A2": 42.3, "the_boundary's_plane_is": "no mirror or glide plane", "disturbed_atoms_per_nm2": 37.8, "net_bonds_missing_per_nm2": 18.9, "bonds_cut_in_separation_per_nm2": 35.4, "shortest_distances_A": {"bicrystal": {"Au–Au": 2.8}, "bulk": {"Au–Au": 2.92}}, "roomiest_hole's_radius_A": {"bicrystal": 2.21, "bulk": 2.06}}, "r²SCAN_sites": {"about": "The 12 most disturbed of the boundary's unlike sites, and then the bulk's.", "columns": ["element", "height_over_the_boundary_A", "in_each_repeat", "bonds", "shortest_bond_A", "mean_bond_A", "voronoi_volume_A3", "bader_charge_e"], "rows": [["Au", -0.41, 1, 11, 2.85, 2.89, 18.0, -0.01], ["Au", 0.87, 1, 10, 2.8, 2.87, 18.4, -0.01], ["Au", 0.04, 1, 11, 2.81, 2.91, 18.2, 0.01], ["Au", 0.86, 1, 11, 2.88, 2.96, 19.1, 0.01], ["Au", -0.96, 1, 10, 2.81, 2.88, 18.6, -0.01], ["Au", -2.62, 1, 12, 2.85, 2.91, 17.4, -0.01], ["Au", 2.81, 1, 11, 2.82, 2.93, 18.6, 0.0], ["Au", -1.38, 1, 11, 2.86, 2.89, 18.0, 0.0], ["Au", -2.23, 1, 12, 2.85, 2.93, 17.5, -0.01], ["Au", -1.59, 1, 12, 2.85, 2.95, 18.0, 0.01], ["Au", 0.86, 1, 11, 2.81, 2.87, 17.6, -0.01], ["Au", 1.84, 1, 11, 2.85, 2.93, 18.9, 0.01], ["Au", "bulk", null, 12, 2.92, 2.92, 17.5, 0.0]]}, "r²SCAN_other_forms": [{"repeat_in_coincidence_cells": 1, "boundary_energy_J_m2": 0.294, "excess_volume_A3_per_A2": 0.24}], "r²SCAN_structure": {"about": "The relaxed bicrystal, in Cartesian Å. One boundary lies at z = 13.11, and the other at about -2.", "cell": [[2.916, 0.0, 0.0], [-1.458, 14.509, 0.0], [1.407, 2.136, 26.22]], "atoms": ["Au 0.01 11.21 0.24", "Au 1.47 13.69 0.62", "Au 1.47 1.68 0.89", "Au 0.01 4.14 1.42", "Au 1.47 6.64 1.85", "Au 0.01 9.10 2.19", "Au 1.46 11.60 2.71", "Au 0.01 14.11 3.08", "Au 2.92 2.07 3.44", "Au 1.46 4.55 3.90", "Au 0.00 7.05 4.32", "Au 1.46 9.53 4.72", "Au 0.00 12.02 5.18", "Au 1.46 14.51 5.56", "Au 1.46 2.49 5.94", "Au 0.00 4.98 6.40", "Au 1.46 7.46 6.80", "Au 0.00 9.96 7.21", "Au 1.45 12.44 7.67", "Au -0.01 14.91 8.03", "Au 2.91 2.91 8.40", "Au 1.45 5.41 8.92", "Au -0.01 7.87 9.27", "Au 1.45 10.37 9.70", "Au -0.01 12.83 10.23", "Au 1.45 15.33 10.49", "Au 1.45 3.30 10.88", "Au 2.91 5.66 11.52", "Au 1.45 8.15 11.73", "Au -0.01 10.59 12.15", "Au -0.02 14.28 12.70", "Au 2.90 2.32 13.15", "Au 1.44 12.17 13.97", "Au 1.44 4.66 13.97", "Au 2.90 7.15 13.98", "Au -0.02 9.93 14.95", "Au 1.44 14.83 15.12", "Au 2.90 3.09 15.92", "Au 1.44 7.87 16.26", "Au -0.02 12.66 16.43", "Au 2.90 5.62 17.16", "Au -0.02 15.37 17.47", "Au 1.43 10.52 17.58", "Au 1.44 3.51 18.44", "Au 2.89 8.32 18.67", "Au 1.43 13.14 18.90", "Au 1.43 6.12 19.76", "Au 1.43 15.78 19.87", "Au 2.89 11.02 20.18", "Au 2.89 3.98 20.91", "Au 1.43 8.78 21.07", "Au -0.03 13.56 21.41", "Au 1.43 1.81 22.22", "Au 2.88 6.71 22.38", "Au 2.88 9.49 23.36", "Au 1.42 11.98 23.36", "Au 1.42 4.47 23.37", "Au 2.88 14.32 24.19", "Au 2.88 2.37 24.63", "Au 2.88 6.05 25.18", "Au 1.42 8.50 25.61", "Au 2.88 10.98 25.82"]}, "notes_on_the_results": {"doubts": ["A lower candidate was set aside, since its grains had distorted to their middles or its relaxation hadn't ended.", "The grains are distorted even in their middles (an atom's neighbours lie up to 0.15 Å from their places), so the two boundaries interact. ", "Its other forms may differ from it only in their grains' thickness."]}, "run_times": ["search for the boundary's low forms, on the learned potential NEP89 (in LAMMPS) and the learned potential PET-MAD, 2 runs: 789 to 813 s each on 16 vCPUs (AMD EPYC).", "r²SCAN relaxation of the bulk, in our DFT code (1 atoms): 11 s on 16 vCPUs (AMD EPYC).", "r²SCAN relaxation of one form of the boundary, with single points of it and of the perfect crystal, in our DFT code, 4 runs (62 to 66 atoms): 467 to 1,230 s each on 16 vCPUs (Intel Xeon).", "r²SCAN single points of the bicrystal and the perfect crystal, in our DFT code, 2 runs (33 to 66 atoms): 1,459 to 4,879 s each on 16 vCPUs (AMD EPYC, Intel Xeon).", "search for the weakest cut, on the learned potential PET-MAD (62 atoms): 75 s on 16 vCPUs (AMD EPYC).", "r²SCAN relaxation and single point of the cleaved cell, in our DFT code, 3 runs (34 to 62 atoms): 434 to 1,492 s each on 16 vCPUs (AMD EPYC, Intel Xeon).", "PBEsol relaxation of the bulk, in our DFT code (1 atoms): 11 s on 16 vCPUs (AMD EPYC).", "PBEsol single points of the bicrystal and the perfect crystal, in our DFT code (32 atoms): 701 s on 16 vCPUs (AMD EPYC).", "PBEsol single point of the cleaved cell, in our DFT code (62 atoms): 665 s on 16 vCPUs (Intel Xeon).", "RPBE relaxation of the bulk, in our DFT code (1 atoms): 11 s on 16 vCPUs (AMD EPYC).", "RPBE single points of the bicrystal and the perfect crystal, in our DFT code (33 atoms): 995 s on 16 vCPUs (Intel Xeon).", "RPBE single point of the cleaved cell, in our DFT code (62 atoms): 482 s on 16 vCPUs (AMD EPYC 9R45).", "search for the perfect crystal's weakest flat cut, on the learned potential PET-MAD (34 atoms): 33 s on 8 vCPUs (AMD EPYC).", "r²SCAN relaxation and single point of the cleaved cell, in our DFT code (12 atoms): 172 s on 8 vCPUs (Intel Xeon)."]}